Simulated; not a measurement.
{"formula": "BaAg2S2", "space_group": "P-3m1", "property": "point defect", "of": {"defect": "interstitial Ag"}, "method": {"name": "DD-RSH-CAM supercell at one k-point, with the atoms held where r²SCAN left them after a search in PBEsol, and corrected for its size", "program": "VASP 6.6.1, with our DFT code for the band gap and the permittivities, and pydefect 0.10.1 for the correction"}, "notes": ["Charges from +3 to −1 were calculated, in a supercell of 50 atoms whose images lie 10.5 Å apart. There, at one mean-value k-point, away from Γ, VASP relaxed twelve defect structures with PBEsol, and then, with r²SCAN, the best at each charge that the defect held. A relaxation stops, often at its first step in the second functional, once it is predicted to gain under 4 meV more in the first or 8 meV in the second, and that gain is counted. One that runs out of steps may have up to 50 meV left. The size correction (after Kumagai and Oba) uses a static permittivity of 13.4 to 15.9 by axis.", "VASP then ran DD-RSH-CAM on three of the defect's structures and on the perfect cell, with the atoms held. Those are the states that were stable in r²SCAN or might become so, with any other spin that lay lowest in PBEsol but that neither of the two could hold, and the hybrid hasn't tested any other charge. The valence-band top is the perfect cell's highest level, moved by r²SCAN's step from its k-point to the true top, and the gap of 2.4 eV is DD-RSH-CAM's by our DFT code. DD-RSH-CAM's share of exact exchange falls from 100% at short range to 16% at long range, which is the inverse of the crystal's electronic permittivity, and is half way between at 0.4 Å.", "Where Ag has a partly filled d or f shell, its levels are less sure, since its structures and spins come from semilocal functionals, and a hybrid too can misplace such a shell.", "Only its likeliest places were calculated, so a lower one may have been missed. Only the nearest neighbours are listed, so longer bonds may be left out.", "A shallow level's depth isn't the hybrid's own, since the model takes its mass and permittivity from the study in r²SCAN.", "The remaining notes are on the crystal's structure and ground state.", "A real form can lie above another if it is made at high pressure or temperature. DFT can also misrank two forms, as r²SCAN puts rutile above anatase, and hcp Co above bcc.", "r²SCAN puts Cu's and Ag's filled d levels too high, so such a compound's gap is typically 0.6 to 1.1 eV too narrow, and can close."], "caution": "The crystal's structure or ground state is in some doubt; see the notes after the results.", "structure": {"cell": {"a": 4.385, "c": 7.241}, "sites": [["Ag", "2d", "1/3", "2/3", 0.3764], ["Ba", "1a", 0, 0, 0], ["S", "2d", "1/3", "2/3", 0.7441]], "relaxed_in": "r²SCAN", "starting_structure": "a measured one from the Crystallography Open Database"}, "values": {"host_band_gap_eV": 2.41, "stable_charges": [1, 0], "transition_levels": [{"charges": "+1/0", "above_valence_band_eV": 2.4, "below_conduction_band_eV": 0.01, "kind": "shallow donor"}]}, "ground_state": {"method": "r²SCAN", "program": "our DFT code", "energy_above_hull_meV_per_atom": 26, "magnetic_order": "none"}, "notes_on_the_results": {"notes": ["As the Fermi level rises through the gap, the defect's charge goes from +1 to 0. (+1/0) is shallow: no deeper state of its electron was found, and a hydrogen-like model with a calculated band mass of 0.22 free-electron masses binds it by roughly 0.013 eV. No negative state was found to be stable in the gap (though the crossing (+1/−1) lies only 0.12 eV inside the conduction band).", "Counting from the valence-band top, the study from r²SCAN's energies, in HSE06's gap of 2.0 eV, has (+1/0) shallow, about 0.013 eV from the conduction-band bottom by a hydrogen-like model.", "At a charge of +1, it has 6 Ag at 2.82 to 2.92 Å, 6 S at 2.83 to 3.26 Å and 2 Ba at 3.56 to 3.82 Å.", "The remaining notes are on the crystal's structure and ground state.", "The crystal lies 26 meV per atom above another structure of this formula, one from our own calculations in space group R-3."], "on_the_method": {"known_error": "This sort of defect wasn't checked systematically, but donors' levels deeper than 0.1 eV were 0.4 eV from measured ones on average, and anion vacancies' 0.2 eV."}}, "run_times": {"this_property": ["Our DFT code, r²SCAN DFPT permittivity and Born charges with their ground state (5 atoms, 240 k-points, further k-points of its own for the field's response): 22 s on 16 vCPUs (AMD EPYC).", "Our DFT code, RPA@r²SCAN dielectric matrix at one q-point with its ground state (5 atoms, 9 k-points, 1,082 empty bands, 150 eV screening cutoff): 19 s on 16 vCPUs (Intel Xeon).", "Our DFT code, DD-RSH-CAM single point (5 atoms, 144 k-points): 12 s on 16 vCPUs (AMD EPYC).", "Our DFT code, r²SCAN single point (5 atoms, 108 k-points): 7 s on 4 vCPUs (Intel Xeon).", "Our DFT code, HSE06 single point (5 atoms, 144 k-points): 25 s on 16 vCPUs (Intel Xeon).", "Our DFT code, r²SCAN single point with band energies (5 atoms, 196 k-points, bands at 4 k-points): 9 s on 4 vCPUs (Intel Xeon).", "Our DFT code, r²SCAN DFPT Γ-point phonons, permittivity and Born charges with their ground state (5 atoms, 240 k-points, further k-points of its own for the field's response): 23 s on 16 vCPUs (AMD EPYC).", "pydefect, finite-size charge corrections, 13 runs: 1 to 3 s each on 4 vCPUs, summing to 30 s.", "Its runs, timed or not, include those on the perfect crystal, and the semilocal search for the defect's structures."]}}